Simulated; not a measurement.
{"formula": "Sc0.5Ti0.5Te", "space_group": "P6_3/mmc", "property": "random alloy", "of": {"alloy": "Sc1-xTixTe", "x": 0.5}, "method": {"name": "r²SCAN+rVV10 on a special quasirandom cell of 64 atoms, at 0 K and without the entropy of mixing", "program": "The DFT code, and icet 4.0 for the arrangement", "known_error": "We have no test on such alloys, and in our tests on eight alloys of two metals, the mixing energy missed the measured or fitted one by 17 meV per atom on average, and by 48 in Cu–Au."}, "notes": ["The cell's spins were started in the antiferromagnetic order that was found for TiTe. No other start was tried, so a lower state may exist, and a real alloy's spins may be disordered. The mixing energy is taken from each end member's own lowest state, which for ScTe has no moments.", "In our tests on metals, r²SCAN made strong magnets' moments 14% too large on average, and gave moments to many that have no magnetic order, which can also shift a mixing energy.", "Without a U, r²SCAN's gap in a compound with moments on an open d shell can be several times too narrow, or missing.", "The distances are means over each shared site's 6 nearest atoms.", "The formation energy is relative to hcp Sc (ferromagnetic in r²SCAN+rVV10, unlike the real metal; the moments lower that metal by about 40 meV per Sc atom), ω-Ti (lower in r²SCAN+rVV10 than its usual form) and trigonal Te."], "caution": "Some of these results are doubtful; see the notes after them.", "structure": {"cell": {"a": 4.035, "c": 6.864}, "sites": [[{"Sc": 0.5, "Ti": 0.5}, "2a", 0, 0, 0], ["Te", "2c", "1/3", "2/3", 0.25]], "relaxed_in": "r²SCAN+rVV10", "starting_structure": "one between the relaxed ScTe and TiTe, both begun in the structure of ScTe, which is a calculated one from the Materials Project"}, "values": {"mixing_energy_meV_per_atom": -8.4, "interaction_parameter_eV_per_shared_site": -0.067, "formation_energy_eV_per_atom": -1.081, "net_spin_moment_μB_per_atom": null, "mean_sizes_of_spin_moments_in_atomic_spheres_μB": {"Ti": 1.41}, "density_g_per_cm3": 5.97, "volume_Å3_per_atom": 24.19, "volume_above_vegards_law_percent": 0.9, "mean_nearest_neighbour_distances_Å": {"Sc–Te": 2.92, "Ti–Te": 2.88}}, "ground_state": {"method": "r²SCAN+rVV10", "program": "dft", "energy_above_hull_meV_per_atom": 72}, "notes_on_the_results": {"notes": ["By a learned potential, TiTe would distort in this structure and gain 73 meV per atom. Its energy and volume leave that out, while the alloy's cell was free to distort, so the mixing energy may be too low, and the departure from Vegard's law may be the distortion's.", "Among measured and predicted phases the hull is of Sc5Te6 (P-3m1) and Ti5Te4 (I4/m), and lies 80 meV per atom below the end members in this structure, from which the mixing energy is taken.", "The mixing energy takes the end members on the cell's own k-points, and would be −8.2 meV per atom with them on their usual meshes. In our tests on small cells of metals, the k-points left errors of up to 4 meV per atom in the mixing energy.", "The structure is the supercell's average, in ScTe's symmetry, and the atoms lie up to 0.25 Å from its sites. A learned potential took the relaxation's first steps, and DFT finished it.", "The cell's net moment of 0.02 μB per atom doesn't count as a value, since it may depend on this one arrangement, and on how its spins were started."]}, "run_times": {"this_property": ["r²SCAN+rVV10 single point, 38 runs: from 4 s (4 atoms, 405 k-points, light settings) to 17 s (8 atoms, 300 k-points, spin-polarised, light settings) on 4 vCPUs (AMD EPYC), summing to 5.7 min.", "r²SCAN+rVV10 single point, 21 runs (spin-polarised): from 6 s (8 atoms, 250 k-points, light settings) to 6.0 min (64 atoms, 4×4×4 k-mesh) on 16 vCPUs (AMD EPYC), summing to 11 min.", "r²SCAN+rVV10 relaxation, 3 runs (4 atoms): from 8 s (486 k-points, 4 steps) to 13 s (500 k-points, spin-polarised, 5 steps) on 4 vCPUs (AMD EPYC), summing to 32 s.", "r²SCAN+rVV10 relaxation, 14 runs: from 9 s (4 atoms, 3,240 k-points, 5 steps) to 11 min (64 atoms, 3×3×3 k-mesh, spin-polarised, 6 steps) on 16 vCPUs, summing to 15 min.", "r²SCAN+rVV10 single point with band energies (4 atoms, 600 k-points, bands at 188 k-points): 12 s on 4 vCPUs (AMD EPYC).", "r²SCAN+rVV10 single point with band energies (8 atoms, 2,000 k-points, bands at 224 k-points, spin-polarised): 36 s on 16 vCPUs (AMD EPYC).", "r²SCAN+rVV10 single point with density of states (4 atoms, 1,764 k-points): 8 s on 4 vCPUs (AMD EPYC).", "r²SCAN+rVV10+SOC single point with density of states (4 atoms, 1,764 k-points): 7 s on 16 vCPUs (AMD EPYC).", "The learned potential PET-MAD, first guess at the structure, which DFT may not use (4 atoms): 11 s on 4 vCPUs (Intel Xeon).", "The learned potential PET-OMat, relaxations of the shaken end members, with the choice of their supercell (64 atoms): 55 s on 4 vCPUs (Intel Xeon).", "icet and the learned potential PET-OMat, search for a special quasirandom structure, and its relaxation to start DFT from (64 atoms): 28 s on 4 vCPUs (Intel Xeon).", "Together these used 7.6 vCPU-hours.", "Of these, the runs added for a random alloy's supercell (methods run: r²SCAN+rVV10, a learned potential) used 7.6 vCPU-hours.", "A calculation may also rest on runs that weren't added for it.", "Its runs, timed or not, include those on its pure end members."]}}